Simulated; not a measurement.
{"formula": "MgInMoO4", "space_group": "Imma", "property": "dielectric response", "method": {"name": "r²SCAN+U (U = 2.7 eV on Mo) finite displacements for the vibrations and the Born charges, by forces and Berry phases, and HSE06 perturbation theory for the electronic permittivity, at 0 K, in its magnetic order and averaged over that order's domains", "program": "dft", "known_error": "In our tests of this method on magnetic insulators in which HSE06 gave a value, most of them with a U, the electronic permittivity was typically 5% from the measured one (12 crystals, whose mean errors reached 10%), and the static one typically 7% (15, many measured at room temperature, whose mean errors reached 21%), but no tested crystal had a moment on a 4d or 5d metal."}, "notes": ["Perturbation theory here doesn't take r²SCAN with spin, so the electronic permittivity is HSE06's, on the same structure.", "The indices and the reflectance, at normal incidence, hold well below the gap and above the vibrations, and the polarisability is by Clausius and Mossotti's relation. A single permittivity is a mean over directions, and the single index and the reflectance follow from the mean electronic permittivity. The principal indices are listed lowest first, and the birefringence is their spread.", "Tensors have x along a and y in the plane of a and b, and a Born tensor is that of the atom at its site's listed position, with a row for each direction of the field. An element's sites are numbered in the structure's order.", "The listed frequencies are harmonic, at Γ and transverse, with each degenerate set given once. Stability away from Γ wasn't calculated.", "The remaining notes are on the crystal's structure and ground state.", "The gap in r²SCAN+U may be too narrow, but a U on Mo or W can also open a gap in a crystal that is really a metal.", "r²SCAN+U can choose the wrong magnetic order, or give one to a crystal that really has none."], "caution": "The crystal's structure or ground state is in some doubt; see the notes after the results.", "structure": {"cell": {"a": 6.344, "b": 6.128, "c": 8.976}, "sites": [["Mg", "4e", 0, 0.25, 0.6245], ["In", "4c", 0.25, 0.25, 0.25], ["Mo", "4a", 0, 0, 0], ["O", "8h", 0, 0.0089, 0.2393], ["O", "8i", 0.2397, 0.25, 0.0063]], "relaxed_in": "r²SCAN+U (U = 2.7 eV on Mo)", "starting_structure": "a calculated one from the Alexandria database"}, "values": {"static_permittivity": 9.06, "electronic_permittivity": 4.08, "ionic_permittivity": 4.98, "refractive_index": 2.02, "principal_refractive_indices": [1.94, 1.964, 2.15], "birefringence": 0.21, "reflectance_below_the_gap": 0.114, "electronic_polarisability_Å3_per_formula_unit": 10.6, "static_permittivity_tensor": [[8.36, 0, 0], [0, 10.0, 0], [0, 0, 8.81]], "electronic_permittivity_tensor": [[3.76, 0, 0], [0, 4.62, 0], [0, 0, 3.86]], "born_charges_e": [{"site": "Mg", "mean": 2.23, "tensor": [[2.32, 0, 0], [0, 2.14, 0], [0, 0, 2.24]]}, {"site": "In", "mean": 3.07, "tensor": [[3.42, 0, 0.81], [0, 2.65, 0], [0.85, 0, 3.13]]}, {"site": "Mo", "mean": 2.88, "tensor": [[2.29, 0, 0], [0, 3.5, 0.59], [0, 0.48, 2.86]]}, {"site": "O1", "mean": -2.04, "tensor": [[-1.88, 0, 0], [0, -1.84, -0.08], [0, 0.01, -2.4]]}, {"site": "O2", "mean": -2.05, "tensor": [[-2.14, 0, -0.03], [0, -2.3, 0], [-0.11, 0, -1.71]]}], "infrared_active_frequencies_cm-1": [103, 127, 145, 178, 189, 196, 280, 334, 334, 339, 396, 401, 405, 410, 423, 456, 521, 523, 536, 569], "permittivity_that_each_adds": [0.07, 0.11, 0.0, 0.01, 0.09, 0.16, 0.12, 0.28, 0.01, 0.11, 1.15, 0.67, 0.13, 1.05, 0.22, 0.03, 0.25, 0.19, 0.29, 0.05], "other_optical_frequencies_cm-1": [111, 212, 278, 285, 291, 323, 343, 373, 386, 388, 408, 463, 479, 487, 488, 527, 545, 546, 607], "highest_polar_longitudinal_frequency_cm-1": 654}, "ground_state": {"method": "r²SCAN+U", "program": "dft", "energy_above_hull_meV_per_atom": 28, "magnetic_order": "antiferromagnetic"}, "notes_on_the_results": {"notes": ["Of the 4.98 that the ions add to the mean permittivity, 1.15 comes from the vibration at 396 cm⁻¹ (kinetic energy 65% O and 26% Mo), 1.05 from that at 410 cm⁻¹ (72% O and 24% Mo) and 0.67 from that at 401 cm⁻¹ (87% O and 12% In). The lowest vibration that adds 0.1 or more is at 127 cm⁻¹ (58% Mo, 29% In and 12% O), and adds 0.11. The polar vibrations' mean frequency, weighted by what each adds and taken over inverse squares, is 344 cm⁻¹. That leaves out those under 127 cm⁻¹, which together add only 0.07.", "The lowest optical vibration's kinetic energy is 74% In and 18% Mo, and the highest one's 99% O.", "The structure's symmetry forbids piezoelectricity.", "For comparison, the crystal was relaxed again and calculated wholly in PBEsol, with a U of 4.38 eV on Mo. Its volume there is 0.1% smaller. Its gap on the k-mesh is then 1.74 eV. That gives a mean electronic permittivity of 4.28 and a static one of 9.34, with the lowest vibration at 100 cm⁻¹. That relaxation, and any run in PBEsol with phonons or Berry phases, count in this record's times, but not in its values.", "The remaining notes are on the crystal's structure and ground state.", "A U works against bonds between atoms of Mo or W, and favours moments in their place. In this crystal, atoms of Mo or W have moments, and their polyhedra share edges or faces. Not all such neighbours really bond. But if these do, their moments, their couplings and the gap may be false, and a form with shorter bonds may be more stable. An oxide may also seem much more stable than it is: of 36 with such moments, the U lowered the energy above the hull in 28, and by over 100 meV per atom in 11."]}, "run_times": {"this_property": ["r²SCAN+U finite-difference Γ-point phonons with their ground state (28 atoms, 64 k-points, spin-polarised): 13 min on 16 vCPUs (Intel Xeon).", "r²SCAN+U single point with Berry-phase polarisation, 26 runs (28 atoms, 5×5×5 k-mesh, spin-polarised): 14 s to 3.4 min each on 16 vCPUs, summing to 29 min.", "HSE06 single point (28 atoms, 15 k-points, spin-polarised): 24 s on 16 vCPUs (AMD EPYC).", "HSE06 DFPT permittivity and Born charges with their ground state (28 atoms, 15 k-points, further k-points of its own for the field's response, spin-polarised): 12 min on 32 vCPUs (Intel Xeon).", "PBEsol+U single point (28 atoms, 30 k-points, spin-polarised): 22 s on 4 vCPUs (Intel Xeon).", "PBEsol+U single point (28 atoms, 108 k-points, spin-polarised): 10 s on 16 vCPUs (AMD EPYC).", "PBEsol+U relaxation (28 atoms, 30 k-points, spin-polarised, 5 steps): 13 s on 16 vCPUs (Intel Xeon).", "PBEsol+U single point with band energies, 2 runs (28 atoms, 108 k-points, spin-polarised): 12 s (bands at 18 k-points) and 27 s (bands at 78 k-points) on 16 vCPUs (AMD EPYC).", "PBEsol+U DFPT Γ-point phonons, permittivity and Born charges with their ground state (28 atoms, 64 k-points, further k-points of its own for the field's response, spin-polarised): 4.2 min on 16 vCPUs (Intel Xeon).", "Together these used 19 vCPU-hours."]}}